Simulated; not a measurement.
{"formula": "Ba2YBiO6", "space_group": "Fm-3m", "property": "lattice thermal conductivity", "of": {"temperature_K": 300}, "method": {"name": "harmonic phonons by finite displacements in r²SCAN", "program": "Our DFT code for the forces and phonopy 4.13 for the interpolation, with our own scripts for the force constants and sums", "known_error": "In our tests of r²SCAN, 11 of 136 crystals with a measured structure had an imaginary mode, and in 7 crystals whose lowest mode was at 20i to 73i cm⁻¹, VASP's lay within 9 cm⁻¹ of it."}, "notes": ["The vibrations are calculated without spin–orbit coupling, which can shift them with such heavy atoms.", "The remaining notes are on the crystal's structure and ground state.", "A real form can lie above another if it is made at high pressure or temperature. DFT can also misrank two forms, as r²SCAN puts rutile above anatase, and hcp Co above bcc.", "The gap in r²SCAN is typically 20 to 30% too narrow, by our tests."], "caution": "Some of these results are doubtful; see the notes after them.", "structure": {"cell": {"a": 8.604}, "sites": [["Ba", "8c", 0.25, 0.25, 0.25], ["Y", "4a", 0, 0, 0], ["Bi", "4b", 0.5, 0.5, 0.5], ["O", "24e", 0.2571, 0, 0]], "relaxed_in": "r²SCAN", "starting_structure": "a measured one from the Crystallography Open Database"}, "values": {"conductivity_W_per_m_K": null}, "ground_state": {"method": "r²SCAN", "program": "our DFT code", "energy_above_hull_meV_per_atom": 7, "magnetic_order": "none"}, "notes_on_the_results": {"notes": ["No conductivity was calculated, since the Boltzmann equation needs every phonon to be real.", "There are imaginary modes at 3 of the 6 wavevectors that were calculated. The lowest calculated mode is 103i cm⁻¹ at Γ. It has 100% of its kinetic energy on O. O moves furthest. So the crystal would distort at 0 K, unless zero-point motion prevents it. Heat can make such a structure stable, which harmonic phonons can't show.", "The remaining notes are on the crystal's structure and ground state.", "The crystal lies 7 meV per atom above another structure of this formula, one built by analogy with a form of Ba₂TbBiO₆, in space group C2/m."]}, "run_times": {"this_property": ["Our DFT code, r²SCAN single point, 5 runs (10 atoms, 128 k-points): 7 to 23 s each on 4 vCPUs (AMD EPYC), summing to 92 s.", "Our DFT code, r²SCAN single point, 20 runs: from 12 s (20 atoms, 64 k-points) to 81 s (40 atoms, 32 k-points) on 16 vCPUs, summing to 8.5 min.", "Our DFT code, r²SCAN DFPT permittivity and Born charges with their ground state (10 atoms, 5×5×5 k-mesh, further k-points of its own for the field's response): 17 s on 4 vCPUs (AMD EPYC).", "phonopy, phonon spectrum and thermal properties from given force constants (10 atoms): 2 s on 4 vCPUs (AMD EPYC).", "phonopy, phonon density of states from given force constants (10 atoms): 3 s on 4 vCPUs (AMD EPYC).", "Together these used 2.4 vCPU-hours."]}}